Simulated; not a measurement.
{"formula": "Zr2Pt9Au", "space_group": "P4/mmm", "property": "electric field gradients and quadrupole couplings", "method": {"name": "r²SCAN", "program": "dft", "known_error": "These runs use's own PAW data, which differ from the ground state's."}, "notes": ["The gradients are for atoms at rest. Vzz is the tensor's principal value of largest size. A coupling is the size of eQVzz/h, for the isotope's tabulated quadrupole moment Q (Stone, IAEA, INDC(NDS)-0833, 2021). A site's number counts its element's sites in the structure's order.", "Spin–orbit coupling is left out, which can move the gradients at and beside Pt and Au. In our tests it moved some heavy elements' by next to nothing, and Bi's in Bi₂Se₃ by over half."], "caution": "Some of these results are doubtful; see the notes after them.", "structure": {"cell": {"a": 3.998, "c": 12.113}, "sites": [["Zr", "2g", 0, 0, 0.329], ["Pt", "1c", 0.5, 0.5, 0], ["Pt", "2e", 0, 0.5, 0.5], ["Pt", "2h", 0.5, 0.5, 0.3353], ["Pt", "4i", 0, 0.5, 0.1707], ["Au", "1a", 0, 0, 0]], "relaxed_in": "r²SCAN", "starting_structure": "a calculated one from the Alexandria database"}, "values": {"sites": {"Zr": {"Vzz_1e21_V_per_m2": -0.64, "asymmetry": 0.0, "isotope": "91Zr", "quadrupole_coupling_size_MHz": 2.74, "highest_NQR_line_MHz": 0.821}, "Pt1": {"Vzz_1e21_V_per_m2": null}, "Pt2": {"Vzz_1e21_V_per_m2": -6.63, "asymmetry": 0.38}, "Pt3": {"Vzz_1e21_V_per_m2": -9.51, "asymmetry": 0.0}, "Pt4": {"Vzz_1e21_V_per_m2": -3.82, "asymmetry": 0.86}, "Au": {"Vzz_1e21_V_per_m2": 4.01, "asymmetry": 0.0, "Vzz_axis": "along c", "isotope": "197Au", "quadrupole_coupling_size_MHz": 53.1, "highest_NQR_line_MHz": 26.5}}}, "ground_state": {"method": "r²SCAN", "program": "dft", "energy_above_hull_meV_per_atom": 11, "magnetic_order": "none"}, "notes_on_the_results": {"notes": ["In 10²¹ V/m², Vzz comes out as +3.98 (asymmetry 0.00) at Pt1. That isn't given as a value, since it changes much with the k-points.", "At Au, a coarser mesh of k-points changes the gradient by 24%.", "By Löwdin's projections in the DFT code, Au's d orbitals hold 9.68 electrons, and dxy + dx²−y² − (dxz + dyz)/2 − dz² is −0.02, with z along the axis of Vzz. These counts move charge from anions to cations, so they compare only between sites with like neighbours, and to about 0.03 electron. A positive imbalance makes Vzz more positive, but uneven p orbitals, which aren't counted, often outweigh it.", "The gradient at Pt2, Pt3 and Pt4 is what is left of large parts that cancel.", "The gradient at Au is less sure than the known error says. Those of linear gold(I) were 11 to 38% too small, and those of square-planar gold(III) up to 1.9 mm/s off, most of all where the measured one is near zero.", "At Zr, Pt2, Pt3 and Pt4, a coarser mesh of k-points may change the gradient by up to a quarter, or by 0.04 × 10²¹ V/m² where it is small.", "We haven't compared a gradient at Pt2, Pt3 and Pt4 with measurement, so the known error doesn't cover it.", "Where the asymmetry is near 1, Vzz's sign and axis say little."]}, "run_times": {"this_property": ["r²SCAN single point with electric field gradients (12 atoms, 968 k-points): 47 s on 4 vCPUs (Intel Xeon).", "r²SCAN single point with electric field gradients on a coarser k-mesh as a check (12 atoms, 486 k-points): 47 s on 4 vCPUs (Intel Xeon).", "r²SCAN single point (12 atoms, 486 k-points): 59 s on 4 vCPUs (Intel Xeon).", "Together these used 10 vCPU-minutes."]}}